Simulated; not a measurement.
{"formula": "Ca4PdN2", "space_group": "Cmcm", "property": "point defect", "of": {"defect": "O on N's site"}, "method": {"name": "r²SCAN supercell at one k-point, searched from several starting structures in PBEsol, corrected for its size, and set against HSE06's band edges", "program": "VASP 6.6.1, with our DFT code for the band edges and the permittivity, and pydefect 0.10.1 for the correction"}, "notes": ["Charges from +1 to −1 were calculated, in a supercell of 70 atoms whose images lie 11.0 Å apart. There, at one mean-value k-point, away from Γ, VASP relaxed ten defect structures with PBEsol, and then, with r²SCAN, the best at each charge that the defect held. A relaxation stops, often at its first step in the second functional, once it is predicted to gain under 4 meV more in the first or 8 meV in the second, and that gain is counted. One that runs out of steps may have up to 50 meV left. The size correction (after Kumagai and Oba) uses a static permittivity of 20 to 34 by axis.", "Only the nearest neighbours are listed, so longer bonds may be left out."], "caution": "Some of these results are doubtful; see the notes after them.", "values": {"host_band_gap_eV": 0.76, "stable_charges": [1, 0], "further_charges_may_be_stable": true, "transition_levels": [{"charges": "+1/0", "above_valence_band_eV": null, "below_conduction_band_eV": null}], "formation_energy_with_fermi_level_at_valence_band_top_eV": {"+1": -0.32, "0": null}, "formation_energy_with_fermi_level_in_mid_gap_eV": 0.06, "growth_for_these_energies": {"favours_the_defect": "most", "chemical_potentials_from_elements_at_0_K_eV": {"O": -5.82, "N": -1.45}, "in_equilibrium_with": ["the phases into which the crystal would decompose, in its place", "solid Ca₂N from the Materials Project", "solid Ca₃N₂ from the Materials Project", "solid CaO from the Materials Project"]}}, "structure": {"cell": {"a": 3.675, "b": 12.082, "c": 12.311}, "sites": [["Ca", "4a", 0, 0, 0], ["Ca", "4c", 0, 0.4398, 0.25], ["Ca", "8f", 0, 0.2617, 0.5999], ["Pd", "4c", 0, 0.1223, 0.25], ["N", "8f", 0, 0.3637, 0.0697]], "relaxed_in": "r²SCAN", "starting_structure": "a calculated one from the Alexandria database"}, "ground_state": {"method": "r²SCAN", "program": "our DFT code", "energy_above_hull_meV_per_atom": 66, "magnetic_order": "none"}, "notes_on_the_results": {"notes": ["Aligned by the mean electrostatic potential, HSE06's valence-band top lies 0.01 eV below r²SCAN's, and its conduction-band bottom 0.02 eV above r²SCAN's, whose gap is 0.73 eV with the supercell's settings. Unless it is said below, a deep level stays put while those edges move, so its depth changes by that edge's shift.", "The level (+1/0) isn't settled: at a charge of 0, the search for a trapped electron found only one that is spread over many atoms, whose depth this method can't give. It isn't known whether the defect can turn negative.", "At a charge of +1, it has 6 Ca at 2.38 to 2.74 Å, where N had 6 Ca at 2.40 to 2.61 Å.", "These energies put the crystal 66 meV per atom above its competing phases of other formulas, so it is taken as level with them, which narrows the chemical potentials' range or fixes them.", "At a charge of −1 the extra electrons spread widely from each of the search's usual starting structures that settled in PBEsol, whose conduction band lies too low. So four distorted starting structures were relaxed again at a k-point where that band lies 0.28 eV higher. None gave a settled structure with those electrons localised in the gap. A DX centre isn't ruled out.", "These numbers aren't settled, and are only for information. With the Fermi level at the valence-band top, the formation energy came out at 0.43 eV or less at a charge of 0. A bound isn't a run's energy, but that of the next charge with a weakly bound carrier added.", "N₂ and O₂ are taken as no richer than at 1000 K and 1 bar, and all else is at 0 K. With the Fermi level less than 0.32 eV above the valence-band top its energy is below zero, so it would form until it had pushed the Fermi level back. No growth is in equilibrium with so unstable a crystal. Its own atoms' chemical potentials are on average 0.07 eV higher than those that are used, and one element's may be many times that, which would shift the formation energies, but not the levels.", "The remaining notes are on the crystal's structure and ground state.", "At its size, the gap in r²SCAN is typically 20 to 40% too narrow, by our tests, and can be under half the real one."], "on_the_method": {"known_error": "Twenty donors' levels were 0.15 eV from measured ones on average, but the seven deeper than 0.1 eV were 0.4 off and the worst 1.4; formation energies were 0.5 eV off for Schottky and Frenkel pairs, nearly all in halides, and a like calculation of neutral oxygen vacancies was 0.8 eV off."}}, "run_times": {"this_property": ["Our DFT code, r²SCAN single point (14 atoms, 40 k-points): 12 s on 4 vCPUs (Intel Xeon).", "Our DFT code, HSE06 single point with band energies (14 atoms, 96 k-points, bands at 3 k-points): 3.8 min on 16 vCPUs (AMD EPYC).", "Our DFT code, HSE06 single point (14 atoms, 96 k-points): 2.5 min on 16 vCPUs (Intel Xeon).", "Our DFT code, r²SCAN single point with band energies (14 atoms, 96 k-points, bands at 4 k-points): 19 s on 4 vCPUs (Intel Xeon).", "Our DFT code, r²SCAN DFPT Γ-point phonons, permittivity and Born charges with their ground state (14 atoms, 80 k-points, 270-point k-mesh for the density and further k-points of its own for the field's response): 3.0 min on 16 vCPUs (Intel Xeon).", "pydefect, finite-size charge corrections, 9 runs: 2 to 3 s each on 4 vCPUs (AMD EPYC), summing to 19 s.", "Its runs, timed or not, include those on the perfect crystal, and any on an element, but not those behind its hull of competing phases."]}}